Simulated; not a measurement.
{"formula": "Ca2TiRh5Si2", "space_group": "P4/mbm", "property": "electric field gradients and quadrupole couplings", "method": {"name": "r²SCAN", "program": "dft", "known_error": "In our tests on 74 crystals, 83 quadrupole couplings of various elements lay typically 10% from the measured ones, and within 25% four times in five, though small ones can be far off."}, "notes": ["The gradients are for atoms at rest. Vzz is the tensor's principal value of largest size. A coupling is the size of eQVzz/h, for the isotope's tabulated quadrupole moment Q (Stone, IAEA, INDC(NDS)-0833, 2021). A site's number counts its element's sites in the structure's order."], "caution": "Some of these results are doubtful; see the notes after them.", "values": {"sites": {"Ca": {"Vzz_1e21_V_per_m2": 2.92, "asymmetry": 0.61, "isotope": "43Ca", "quadrupole_coupling_size_MHz": 2.88, "highest_NQR_line_MHz": 0.594}, "Ti": {"Vzz_1e21_V_per_m2": -0.71, "asymmetry": 0.0, "Vzz_axis": "along c", "isotope": "49Ti", "quadrupole_coupling_size_MHz": 4.27, "highest_NQR_line_MHz": 0.914}, "Rh1": {"Vzz_1e21_V_per_m2": -4.14, "asymmetry": 0.02}, "Rh2": {"Vzz_1e21_V_per_m2": -3.83, "asymmetry": 0.41}, "Si": {"Vzz_1e21_V_per_m2": -0.4, "asymmetry": 0.44}}}, "structure": {"cell": {"a": 9.933, "c": 3.245}, "sites": [["Ca", "4g", 0.1734, 0.6734, 0], ["Ti", "2a", 0, 0, 0], ["Rh", "2c", 0, 0.5, 0.5], ["Rh", "8j", 0.0678, 0.2089, 0.5], ["Si", "4g", 0.3743, 0.8743, 0]], "relaxed_in": "r²SCAN", "starting_structure": "a calculated one from the Alexandria database"}, "ground_state": {"method": "r²SCAN", "program": "dft", "energy_above_hull_meV_per_atom": 61, "magnetic_order": "none"}, "notes_on_the_results": {"notes": ["At Ca, Rh1, Rh2 and Si, a coarser mesh of k-points may change the gradient by up to a quarter, or by 0.04 × 10²¹ V/m² where it is small."]}, "run_times": {"this_property": ["r²SCAN single point with electric field gradients, 2 runs (20 atoms): 13 s (288 k-points) and 21 s (600 k-points) on 16 vCPUs (Intel Xeon)."]}}